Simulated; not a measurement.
{"formula": "Sr4MnAs4", "space_group": "P4_2/nmc", "property": "magnetocrystalline anisotropy and orbital moments", "method": {"name": "r²SCAN with spin–orbit coupling, in the projected form, by second variation, summed by tetrahedra", "program": "dft", "known_error": "On 20 ferromagnetic metals in our tests, given their measured structures and orders, it had the measured easy direction for 16 and the anisotropy constant within a factor of two for 10, but another order can reverse its sign. r²SCAN has no unique form for spins that can tilt. On 60 random magnets with small cells, in the DFT code but with smearing, older PAW data and coarser k-meshes, the spin–orbit part in its multicollinear form, which we trust less, differed from the projected form's by a median of 21%, and had the other sign for 6. In the projected form, second variation came within 10% of self-consistent runs for 56 of the 58 of those that had both."}, "notes": ["The anisotropy is for 0 K, and includes the dipolar energy. We haven't tested the orbital moments against measurements.", "The remaining notes are on the crystal's structure and ground state.", "r²SCAN+rVV10 can give a metal moments that are too large, or that the real one lacks, and can choose the wrong order."], "values": {"anisotropy_constant_MJ_per_m3": 0.37, "anisotropy_energy_meV_per_magnetic_atom": 0.59, "easy_axis": "c", "direction_is_clear_of_the_k_point_error": true, "spin_magnetisation_T": 0.13, "orbital_moments_μB": {"spins along c": {"Mn": 0.026, "As": 0.013}, "spins along a": {"Mn": 0.02, "As": 0.008}}}, "structure": {"origin_choice": 2, "cell": {"a": 8.961, "c": 6.482}, "sites": [["Sr", "8g", 0.25, 0.0205, 0.5663], ["Mn", "2a", 0.75, 0.25, 0.75], ["As", "8g", 0.25, 0.5215, 0.0522]], "relaxed_in": "r²SCAN+rVV10", "starting_structure": "a calculated one from the Alexandria database"}, "ground_state": {"method": "r²SCAN+rVV10", "program": "dft", "energy_above_hull_meV_per_atom": 79, "magnetic_order": "ferromagnetic"}, "notes_on_the_results": {"notes": ["Spin–orbit coupling is added to the collinear state by second variation. In r²SCAN the spin moments within atomic spheres are Mn 3.35, As −0.11 μB.", "The easy axis is c. Spins at right angles to it, along a, cost 0.59 meV per magnetic atom more, so K = 0.366 MJ/m³, to within about 0.018 from the k-points and how they are summed.", "In meV per magnetic atom, the energy along a less that along c is made of +0.63 from spin–orbit coupling in second variation with smearing, −0.04 from removing the smearing and +0.01 from the dipolar fields between the atoms (without a sample's shape). Half the change in each element's spin–orbit energy is Sr −0.02, Mn +0.05, As +0.56. That splits what two elements cause together equally between them, and would add up to the first part if second order were exact.", "Orbital moments are means over a site's atoms, projected on orthogonalised (Löwdin) atomic orbitals, in second variation, and positive where parallel to the atom's spin.", "The anisotropy field 2|K|/M would be 6.8 T and the hardness 5.05, but no field, magnetic hardness or energy product is given as a value where μ₀M is under 0.2 T.", "The dipolar part is summed over the spin density of the run without spin–orbit coupling. It leaves out each atom's field on itself, taking an atom to be all the points that lie nearest to it.", "In its projected form, r²SCAN sees the spin density only along the direction that is being tested, so a tilt of the spins away from that direction has no exchange field.", "The finest k-mesh has 864 points. The directions' energies are summed on it by tetrahedra, which have no smearing but converge more slowly with the k-mesh. The density, the spin and orbital moments and the elements' shares have a Gaussian smearing of 0.1 eV. The PAW data and the cutoff, of 528 eV, are the defaults of the DFT code."]}, "run_times": {"this_property": ["r²SCAN single point (18 atoms, 108 k-points, spin-polarised): 26 s on 8 vCPUs (Intel Xeon).", "NumPy and SciPy, dipolar sum over the spin density: 13 s on 8 vCPUs (Intel Xeon).", "r²SCAN single point with force-theorem magnetic anisotropy, continued from the converged state (18 atoms, 108 k-points, 864-point k-mesh for the non-self-consistent bands, spin-polarised): 3.9 min on 8 vCPUs (Intel Xeon).", "Together these used 36 vCPU-minutes."]}}